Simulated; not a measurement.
{"formula": "Hg3In4I4", "space_group": "P-1", "property": "Bader charges", "method": {"name": "r²SCAN+rVV10, with Bader's analysis of the density", "program": "our DFT code", "known_error": "In our tests on over 100 crystals, our DFT code's and VASP's mean charges of an element differed by 0.01 e in the median, and by about 0.3 e at most, in perchlorates, where our DFT code's match a calculation with all the electrons."}, "notes": ["A Bader charge is not an oxidation state: in a salt it's usually smaller, and in an alloy it also counts how the atoms share the space.", "Our own script averages the atoms' charges, and gives any maximum of the density on a bond between two like atoms of a non-metal or metalloid to those atoms.", "The values leave out spin–orbit coupling."], "caution": "The crystal's structure or ground state is in some doubt; see the notes after the results.", "values": {"mean_charges_e": {"Hg": -0.04, "In": 0.61, "I": -0.57}, "mean_basin_volumes_Å3": {"Hg": 33.1, "In": 26.4, "I": 42.4}}, "structure": {"cell": {"a": 6.61, "b": 6.644, "c": 9.399, "alpha": 71.82, "beta": 78.9, "gamma": 74.02}, "sites": [["Hg", "1a", 0, 0, 0], ["Hg", "2i", 0.3866, 0.0793, 0.1382], ["In", "2i", 0.1835, 0.5381, 0.198], ["In", "2i", 0.3353, 0.7409, 0.4507], ["I", "2i", 0.1898, 0.1791, 0.5464], ["I", "2i", 0.2587, 0.5499, 0.8209]], "relaxed_in": "r²SCAN+rVV10", "starting_structure": "a calculated one from the Alexandria database"}, "ground_state": {"method": "r²SCAN+rVV10", "program": "our DFT code", "energy_above_hull_meV_per_atom": 45, "magnetic_order": "none"}, "notes_on_the_results": {"notes": ["The remaining notes are on the crystal's structure and ground state.", "At its size, the gap in r²SCAN+rVV10 is typically 20 to 40% too narrow, by our tests, and can be under half the real one."]}, "run_times": {"this_property": ["Our DFT code, r²SCAN+rVV10 single point with Bader charges (11 atoms, 120 k-points): 27 s on 16 vCPUs (Intel Xeon)."]}}